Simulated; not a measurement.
{"film": "amorphous In–Zn oxide (In:Zn = 1:3)", "defect": "an added O₂ molecule", "series": "O₂ molecules in amorphous In–Zn oxide (In:Zn = 1:3), from site to site", "method": "Plane-wave PAW DFT in our DFT code, at the one k-point (¼, ¼, ¼) and at the film's own fixed lattice. r²SCAN found the structures, with the middle of a smooth cutoff at 330 eV in the searches and then at 540 eV. HSE06, DD-PBE0 and HISS are single points at those structures, at 510 eV. DD-PBE0 has 1/ε∞ = 0.252 of exact exchange, by the film's calculated ε∞, and HISS is a double range-separated hybrid. An even number of electrons was relaxed without spin, and then tested for a lower magnetic state in r²SCAN, but not in the hybrids. \"HSE06, relaxed\" is no single point, but has each structure converged again in HSE06. At each charge DFT relaxed starting structures about the site. Where a first round of those gave a form of the wanted sort, with an even number of electrons, a learned potential proposed more. The lowest form of that sort was taken, which needn't be the lowest in the cell. Where hops were searched, it then settled, step by step, into any lower minimum that it reaches with its charge kept, either over less than 0.2 eV or, if that minimum is no hop away, by a way no higher than its lowest hop. The film wasn't annealed about it. The two added O stay bonded: as a molecule at 0, a superoxide at −1 and a peroxide at −2. Unlike other even forms, the molecule was relaxed with spin, as a triplet, and has to keep at least 1.4 of its spin of 2 on its own atoms. Two separate added O may lie lower, and so may the charge −4, as two oxide ions. The first starts lay within about 3.5 Å of the chosen O, and were followed wherever they relaxed to. No dispersion correction was added, which would lower a molecule's energy in the film. Its turning and rattling are treated as harmonic vibrations, which is crude in a wide void. A formation energy has the Fermi level at the same method's conduction edge, counts O from ½O₂ at rest, and has Kumagai and Oba's correction for a charge's images. A level (q/q′) is the Fermi level at which those charges' lowest forms tie. Unless they say otherwise, levels are counted from the same method's conduction edge in the perfect cell, with its atoms at rest, so a positive one is in the band. The valence edge is that cell's highest filled level, and a level under it means that the holes would rather be in the band. Two charges' forms may lie at different places, and what is calculated from both then includes the energy of that move. The edges are from a 2×2×2 mesh through Γ. Electrons that spread over more than a quarter of the atoms are the band's, and give no value. Atoms' charges and spins, lengths and harmonic wavenumbers are r²SCAN's, the last with all but the defect's own atoms held. A free energy adds the ideal gases, those atoms' modes and an O₂'s spin states, less the chosen O's three modes for each O of the film that those atoms include or replace, and no other change in the film's vibrations or edges. To see whether the glass itself had relaxed, each of r²SCAN's forms was undone and relaxed, which can miss a gain. A form one hop away wasn't, and may include one. It's the end of a hop that was recorded, and others may end lower. In, Ga and Zn count as bonded to O, F or N within 2.65, 2.35 and 2.5 Å, and to Cl within 0.35 more. Two anions are bonded within 2.1 Å, or 2.3 with Cl. A metal's count of O leaves out an added O₂. Its bond to O is broken or made if it passes that length by 0.15 Å on both sides. Coordinates are in Å from the middle of the defect's anions, or from the O that has most of a lone hole, as are a form's distances to the chosen site and to other forms. The film's change leaves out any atom that is added or taken out, with its bonds.", "film's_making": "The film is modelled by 7 cubic, periodic and stoichiometric cells of 153 atoms, with no surface and no hydrogen of their own. A learned potential cooled each from a melt, at 30 K/ps from 1,900 to 700 K, at no pressure. Most compositions were cooled more slowly, but those like this one then tend to crystallise. 3 more of this film's cells were dropped for beginning to crystallise. r²SCAN relaxed the cells to zero pressure, though a cube keeps a shear stress of about 1 GPa, and aged them: it put a vacancy (neutral, and +2) or a proton at each O, or a hydride beside each metal atom, relaxed, undid that and relaxed again, and kept any form that was over 0.04 eV lower with no O–O or metal–metal bond. A wider search can still find lower ones. A sputtered or ALD film isn't made so, and its structure may differ.", "known_errors": "At 30 sites of ten such defects in three compositions, r²SCAN's search was repeated with up to twice the starts and other random shakes. Of their 55 forms, 51 kept their energy within 0.05 eV. The other four differed by 0.3 to 0.5 eV (20 to 35% of r²SCAN's mean gap), two each way, so a search can miss a lower form. In cells four times as large, relaxed again in r²SCAN at the lower cutoff and with no new search, 55 formation energies moved by 0.13 eV, and 39 levels by 0.12 (root mean squares; both about 9% of that gap). Those of charged added O, of two holes and of two trapped electrons moved by up to 0.5. At the same structures, 16 r²SCAN levels differed in VASP by 0.04 eV, and 47 formation energies by 0.08 (root mean squares; 3 and 6% of that gap). From each method's conduction edge, 27 two-electron levels of added O, and of N, F or Cl in an O's place, lay on average 0.60 eV higher in r²SCAN than in the RPA with G₀W₀'s edge, and 0.42 higher in HSE06 (20 and 14% of G₀W₀'s gap). DD-PBE0's and HISS's differed from the RPA's by 2 and 4% of it (root mean squares).", "lab_check": "No energy or level of this defect in an amorphous film was compared with a measurement, so those and their trends with composition are unchecked. We found no sound measured energy of a peroxide of In, Ga or Zn. In crystals, the enthalpies of making Li₂O₂, SrO₂ and BaO₂ from their metals' oxides and O₂ were compared with measured ones, at 298 K and with r²SCAN's harmonic modes. HSE06's were too high by 0.29 eV for each added O (a root mean square; 49% of their size), which misses our bar of 0.2 eV, DD-PBE0's by 49%, HISS's by 41% and r²SCAN's by 27%. HSE06's changes between metals were off by 17% of the measured changes, within our bar of 50%. HSE06's gap of amorphous InGaZnO₄ is 21% under measured ones, and DD-PBE0's and HISS's are 8 to 9% over.", "cell": {"atoms": "In18 Zn54 O81", "side_Å": 12.35, "film's_density_g/cm³": 6.03}, "site": "cell 1, site 149, an O that was chosen beside its cell's widest void", "cell's_gap_eV": {"r²SCAN": 0.95, "HSE06": 2.07, "DD-PBE0": 2.78, "HISS": 2.97, "HSE06, relaxed": 2.12}, "calculated_static_permittivity_in_the_correction": 13.3, "charges": [{"charge": "0", "starting_structures": "28, of which 8 shared their charge with a band, or had another spin on the molecule", "it_is": "a triplet O₂ molecule", "bonds": ["O–O at 1.219 Å"], "its_anions": [{"atom": "O", "its_metals_(and_how_many_O_each_has)": "none", "Bader_charge_e": -0.08, "spin": 0.89}, {"atom": "O", "its_metals_(and_how_many_O_each_has)": "Zn at 2.30 Å (3 O)", "Bader_charge_e": -0.11, "spin": 0.85}], "from_the_chosen_site_Å": 2.39, "film's_change": {"furthest_move": "Zn by 0.54 Å", "move_over_0.5_Å": "1 Zn", "bonds_broken": "2 Zn–O"}, "its_own_atoms'_wavenumbers_cm⁻¹": [1455, 236, 225, 172, 146, 116], "formation_energy_eV": {"r²SCAN": 1.02, "HSE06": 1.55, "DD-PBE0": 1.53, "HISS": 1.36, "HSE06, relaxed": 1.52}, "to_add_for_a_free_energy_eV": {"against": "0.2 bar of O₂", "100 °C": 0.65, "250 °C": 0.89}}, {"charge": "−1", "starting_structures": "14, of which 1 shared their charge with a band, or had another spin on the molecule", "it_is": "a superoxide ion", "bonds": ["O–O at 1.334 Å"], "its_anions": [{"atom": "O", "its_metals_(and_how_many_O_each_has)": "Zn at 2.24 Å (4 O), Zn at 2.42 Å (4 O)", "Bader_charge_e": -0.42, "spin": 0.42}, {"atom": "O", "its_metals_(and_how_many_O_each_has)": "Zn at 2.02 Å (3 O), Zn at 2.43 Å (4 O)", "Bader_charge_e": -0.4, "spin": 0.46}], "from_the_chosen_site_Å": 2.6, "film's_change": {"furthest_move": "O by 0.61 Å", "move_over_0.5_Å": "1 O", "bonds_broken": "1 Zn–O"}, "its_own_atoms'_wavenumbers_cm⁻¹": [1128, 409, 324, 260, 199, 163], "highest_filled_Kohn–Sham_level,_where_it's_over_the_valence_edge_and_lies_at_the_defect,_from_the_conduction_edge_eV": {"r²SCAN": -0.47, "HSE06": -1.7, "DD-PBE0": -2.42, "HSE06, relaxed": -1.5}, "formation_energy_eV": {"r²SCAN": 0.69, "HSE06": 0.97, "DD-PBE0": 0.64, "HISS": 0.35, "HSE06, relaxed": 0.93}, "of_which_the_images'_correction_in_r²SCAN_eV": 0.12, "to_add_for_a_free_energy_eV": {"against": "0.2 bar of O₂", "100 °C": 0.71}}, {"charge": "−2", "starting_structures": "49", "it_is": "a peroxide ion", "bonds": ["O–O at 1.507 Å"], "its_anions": [{"atom": "O", "its_metals_(and_how_many_O_each_has)": "Zn at 1.98 Å (3 O), Zn at 2.09 Å (4 O), In at 2.58 Å (4 O)", "Bader_charge_e": -0.72}, {"atom": "O", "its_metals_(and_how_many_O_each_has)": "Zn at 2.16 Å (4 O), Zn at 2.27 Å (4 O), Zn at 2.41 Å (3 O), In at 2.42 Å (6 O)", "Bader_charge_e": -0.73}], "from_the_chosen_site_Å": 4.26, "film's_change": {"furthest_move": "O by 1.62 Å", "move_over_0.5_Å": "5 O and 2 Zn", "bonds_broken": "6 Zn–O", "bonds_made": "4 Zn–O"}, "its_own_atoms'_wavenumbers_cm⁻¹": [801, 433, 386, 345, 269, 250], "highest_filled_Kohn–Sham_level,_where_it's_over_the_valence_edge_and_lies_at_the_defect,_from_the_conduction_edge_eV": {"r²SCAN": -0.45, "HSE06": -1.56, "DD-PBE0": -2.27, "HSE06, relaxed": -1.52}, "formation_energy_eV": {"r²SCAN": 0.55, "HSE06": 0.65, "DD-PBE0": 0.01, "HISS": -0.5, "HSE06, relaxed": 0.56}, "of_which_the_images'_correction_in_r²SCAN_eV": 0.37, "to_add_for_a_free_energy_eV": {"against": "0.2 bar of O₂"}}], "between_the_charges'_forms_in_r²SCAN_Å": {"0 and −1": 0.2, "0 and −2": 2.7, "−1 and −2": 2.7}, "levels_from_the_conduction_edge_eV": {"(0/−2)": {"r²SCAN": -0.23, "HSE06": -0.45, "DD-PBE0": -0.76, "HISS": -0.93, "HSE06, relaxed": -0.48}, "(0/−1)": {"r²SCAN": -0.34, "HSE06": -0.58, "DD-PBE0": -0.89, "HISS": -1.0, "HSE06, relaxed": -0.6}, "(−1/−2)": {"r²SCAN": -0.13, "HSE06": -0.32, "DD-PBE0": -0.63, "HISS": -0.85, "HSE06, relaxed": -0.37}}, "correlation_energy_U,_the_second_electron's_level_less_the_first's_eV": {"r²SCAN": 0.21, "HSE06": 0.26, "DD-PBE0": 0.26, "HISS": 0.15, "HSE06, relaxed": 0.23}, "stablest_of_these_charges_at_the_conduction_edge,_before_any_hop": {"r²SCAN": "−2", "HSE06": "−2", "DD-PBE0": "−2", "HISS": "−2", "HSE06, relaxed": "−2"}, "those_methods_agree_on_it": true, "note_on_the_runs": "A run of rough relaxations has up to four, with the time of all and the steps of the longest.", "run_times": ["rough r²SCAN relaxations of a search, in our DFT code, 8 runs (153 to 155 atoms): 41 to 1,023 s each on 8 vCPUs (AMD EPYC, Intel Xeon).", "rough r²SCAN relaxations of a search, in our DFT code, 32 runs (153 to 155 atoms): 58 to 1,390 s each on 4 vCPUs (AMD EPYC, Intel Xeon).", "relaxations with a learned potential, and not DFT, 2 runs (155 atoms): 5 to 9 s each on one shared H100.", "r²SCAN relaxation and single point, in our DFT code (155 atoms): 1,240 s on 16 vCPUs (Intel Xeon).", "single points in HSE06, DD-PBE0, HISS, with the search for lower states, in our DFT code, 3 runs (155 atoms): 37 to 288 s each on one H100.", "HSE06 relaxation and single point, in our DFT code, 3 runs (155 atoms): 23 to 54 s each on one H100.", "r²SCAN force constants by finite differences, in our DFT code, 4 runs (153 to 155 atoms): 186 to 822 s each on 8 vCPUs (AMD EPYC, Intel Xeon).", "r²SCAN relaxation and single point, in our DFT code, 2 runs (155 atoms): 153 to 342 s each on 8 vCPUs (AMD EPYC).", "the molecule O₂ in each method, in our DFT code (2 atoms): 72 s on one H200.", "r²SCAN relaxation and single point, in our DFT code (153 atoms): 15 s on one H200.", "single points in HSE06, DD-PBE0, HISS, with the search for lower states, in our DFT code (153 atoms): 46 s on one H200.", "HSE06 relaxation and single point, in our DFT code (153 atoms): 18 s on one H200.", "single points in r²SCAN, HSE06, DD-PBE0, HISS, with the search for lower states, in our DFT code (153 atoms): 107 s on one H200.", "single points in HSE06, with the search for lower states, in our DFT code (153 atoms): 33 s on one H200."]}